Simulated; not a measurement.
{"formula": "RbTlSiSeS2", "space_group": "C2/m", "property": "electric field gradients and quadrupole couplings", "method": {"name": "r²SCAN+rVV10", "program": "dft", "known_error": "In our tests on 74 crystals, 83 quadrupole couplings of various elements lay typically 10% from the measured ones, and within 25% four times in five, though small ones can be far off."}, "notes": ["The gradients are for atoms at rest. Vzz is the tensor's principal value of largest size. A coupling is the size of eQVzz/h, for the isotope's tabulated quadrupole moment Q (Stone, IAEA, INDC(NDS)-0833, 2021). A site's number counts its element's sites in the structure's order.", "Spin–orbit coupling is left out, which can move the gradients at and beside Tl. In our tests it moved some heavy elements' by next to nothing, and Bi's in Bi₂Se₃ by over half.", "We haven't compared a gradient at Tl with measurement, so the known error doesn't cover it.", "The remaining notes are on the crystal's structure and ground state.", "The gap in r²SCAN+rVV10 is typically 20 to 30% too narrow, by our tests."], "caution": "Some of these results are doubtful; see the notes after them.", "structure": {"cell": {"a": 13.043, "b": 6.77, "c": 9.552, "beta": 125.22}, "sites": [["Rb", "4i", 0.2157, 0, 0.8344], ["Tl", "4i", 0.4021, 0, 0.6079], ["Si", "4i", 0.1128, 0, 0.1783], ["Se", "4i", 0.1071, 0, 0.4071], ["S", "4g", 0, 0.2387, 0], ["S", "4i", 0.2934, 0, 0.2365]], "relaxed_in": "r²SCAN+rVV10", "starting_structure": "a calculated one from the Open Quantum Materials Database"}, "values": {"sites": {"Rb": {"Vzz_1e21_V_per_m2": 2.38, "asymmetry": 0.17, "Vzz_axis": "at 50° to its shortest bond (to S)", "isotope": "87Rb", "quadrupole_coupling_size_MHz": 7.67, "highest_NQR_line_MHz": 3.85}, "Tl": {"Vzz_1e21_V_per_m2": -7.96, "asymmetry": 0.43}, "Si": {"Vzz_1e21_V_per_m2": -2.53, "asymmetry": 0.96}, "Se": {"Vzz_1e21_V_per_m2": 23.8, "asymmetry": 0.15}, "S1": {"Vzz_1e21_V_per_m2": -11.3, "asymmetry": 0.67, "isotope": "33S", "quadrupole_coupling_size_MHz": 19.0, "highest_NQR_line_MHz": 10.2}, "S2": {"Vzz_1e21_V_per_m2": 10.7, "asymmetry": 0.27, "isotope": "33S", "quadrupole_coupling_size_MHz": 17.9, "highest_NQR_line_MHz": 9.06}}}, "ground_state": {"method": "r²SCAN+rVV10", "program": "dft", "energy_above_hull_meV_per_atom": 2, "magnetic_order": "none"}, "notes_on_the_results": {"notes": ["Where the asymmetry is near 1, Vzz's sign and axis say little.", "The remaining notes are on the crystal's structure and ground state.", "The crystal's relaxation began in space group P-1 with 12 atoms in the primitive cell, and ended within 0.03 Å of the higher symmetry of space group C2/m."]}, "run_times": {"this_property": ["r²SCAN+rVV10 single point with electric field gradients (12 atoms, 120 k-points): 35 s on 16 vCPUs (Intel Xeon)."]}}